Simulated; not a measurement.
{"formula": "La2MgPtO6", "space_group": "P2_1/c", "property": "spin–orbit splittings at the band edges", "method": {"name": "r²SCAN with spin–orbit coupling", "program": "dft", "known_error": "In our tests on 11 semiconductors with no atom heavier than tellurium, r²SCAN's split-off energies were typically 5% under the measured ones (in Carrier and Wei, arXiv:cond-mat/0403409), while its gaps are usually too narrow, and its spin splittings have had only one test against measurement (Sakano et al., arXiv:1205.3005)."}, "notes": ["The bands, and so the gap, were made self-consistent with spin–orbit coupling, with no atom moved.", "The crystal has an inversion, which with time reversal keeps every level twofold, so no band's spins are split.", "Coordinates of k are in the reciprocal axes of the conventional cell.", "The remaining notes are on the crystal's structure and ground state.", "In our tests on compounds of Rh, Ir, Pd, Pt or Au with oxygen or a halogen, the gap in r²SCAN was typically 30 to 50% narrower than HSE06's, which may itself be too wide."], "structure": {"cell": {"a": 5.589, "b": 5.642, "c": 9.692, "beta": 125.23}, "sites": [["La", "4e", 0.2589, 0.0414, 0.7498], ["Mg", "2a", 0, 0, 0], ["Pt", "2d", 0.5, 0, 0.5], ["O", "4e", 0.1695, 0.0187, 0.2519], ["O", "4e", 0.2567, 0.7087, 0.0443], ["O", "4e", 0.3372, 0.2129, 0.0446]], "relaxed_in": "r²SCAN", "starting_structure": "a calculated one from the Open Quantum Materials Database"}, "values": {"r²SCAN_gap_without_the_coupling_eV": 2.6, "r²SCAN_gap_with_the_coupling_eV": 2.51, "valence_top_at": "zone-boundary point k = (0.5, 0.5, −0.5)", "conduction_bottom_at": "Γ", "valence_spin_splitting_meV": 0, "valence_spin_splitting_coefficient_α_eV_Å": 0, "conduction_spin_splitting_meV": 0, "conduction_spin_splitting_coefficient_α_eV_Å": 0}, "ground_state": {"method": "r²SCAN", "program": "dft", "energy_above_hull_meV_per_atom": 0, "magnetic_order": "none"}, "notes_on_the_results": {"notes": ["Without the coupling, neither edge is a threefold level that lies clear of the other bands, so no split-off energy is given."]}, "run_times": {"this_property": ["r²SCAN+SOC single point with band energies (20 atoms, 36 k-points, with a search for the band edges over many further k-points): 16 s on 16 vCPUs (AMD EPYC)."]}}